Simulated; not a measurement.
{"series": "Core levels after adsorption of H2O on the bare (100) faces of cubic nitrides and carbides", "what_changes": "the compound", "about": "These values are gathered from the members' own records, and the series may have further members that aren't given here. A pair of members is compared in the methods that have both. The methods disagree on it if two put it in opposite orders, each by more than any stated margin, and it's otherwise too close to tell if one is within that margin. Signs are counted likewise. A percentage is null where the mean size is within the margin. Agreement between methods doesn't show that they're right.", "quantities": [{"quantity": "O 1s binding energy from the Fermi level, in eV", "methods_and_checks": ["Plane-wave PAW DFT in VASP 6.6.1, as the difference of total energies with and without a core hole, corrected on a surface for the hole's periodic images. Each functional takes the same structure, which r²SCAN+rVV10 in our DFT code relaxed, mostly from a learned potential's proposal. Each element's binding energies are tied to one measured line, so the functionals' agreement on their size shows little, and it's their changes between members that test them. The runs have a frozen core, and on our test molecules r²SCAN's 2p shifts of Al, Si, P and S were on average 6 to 7% larger than all-electron PySCF's, by up to 0.6 eV, and some metals' were off by as large a share or more. A small shift whose initial- and final-state parts nearly cancel can be off by a larger one. A member with unlike atoms of an element gives the sort that its note names. Unless the quantity names an element, that atom can be of another element from one member to the next, as the one that binds comes first. Outside metals each face has its own zero, its vacuum level, so a change of binding energy between faces includes that of their potentials, and spectra wouldn't show it as it stands. Members can differ in their site and coverage, and their own records have the known errors."], "members": [{"member": "bare TiN(100)", "note": "1s of O in H2O, bonded to 2 H, and to Ti of the surface; its sort is unchecked against measurements", "r²SCAN": 534.26, "RPBE": 534.08, "PBEsol": 534.08}, {"member": "bare cubic TaN(100), distorted", "note": "1s of O in H2O, bonded to 2 H, and to Ta of the surface; its own record has a doubt; its sort is unchecked against measurements. Here the slab is probably too thin or too distorted, so Ta's lines may be off by 0.8 eV, which can be most of a shift, and others are less sure.", "r²SCAN": 534.62, "RPBE": 534.44, "PBEsol": 534.44}], "agreement": {"margin": 0.1, "all methods": {"on_each_member's_sign": {"agree": 2, "disagree": 0}, "on_each_pair's_order": {"agree": 1, "disagree": 0}}, "RPBE against r²SCAN": {"on_each_member's_sign": {"agree": 2, "disagree": 0}, "on_each_pair's_order": {"agree": 1, "disagree": 0}, "mean_difference": -0.18, "mean_absolute_difference_as_percent_of_the_mean_size": 0.0, "mean_absolute_difference_in_changes_between_members_as_percent_of_their_mean_size": 0.0}, "PBEsol against r²SCAN": {"on_each_member's_sign": {"agree": 2, "disagree": 0}, "on_each_pair's_order": {"agree": 1, "disagree": 0}, "mean_difference": -0.18, "mean_absolute_difference_as_percent_of_the_mean_size": 0.0, "mean_absolute_difference_in_changes_between_members_as_percent_of_their_mean_size": 0.0}}}, {"quantity": "shift from free H2O's O bonded to 2 H, in eV", "methods_and_checks": ["Plane-wave PAW DFT in VASP 6.6.1, as the difference of total energies with and without a core hole, corrected on a surface for the hole's periodic images. Each functional takes the same structure, which r²SCAN+rVV10 in our DFT code relaxed, mostly from a learned potential's proposal. Each element's binding energies are tied to one measured line, so the functionals' agreement on their size shows little, and it's their changes between members that test them. The runs have a frozen core, and on our test molecules r²SCAN's 2p shifts of Al, Si, P and S were on average 6 to 7% larger than all-electron PySCF's, by up to 0.6 eV, and some metals' were off by as large a share or more. A small shift whose initial- and final-state parts nearly cancel can be off by a larger one. A member with unlike atoms of an element gives the sort that its note names. Unless the quantity names an element, that atom can be of another element from one member to the next, as the one that binds comes first. Outside metals each face has its own zero, its vacuum level, so a change of binding energy between faces includes that of their potentials, and spectra wouldn't show it as it stands. Members can differ in their site and coverage, and their own records have the known errors."], "members": [{"member": "bare TiN(100)", "note": "1s of O in H2O, bonded to 2 H, and to Ti of the surface; counted from free H2O's O bonded to 2 H; its sort is unchecked against measurements", "r²SCAN": -2.93, "RPBE": -3.19, "PBEsol": -2.91}, {"member": "bare cubic TaN(100), distorted", "note": "1s of O in H2O, bonded to 2 H, and to Ta of the surface; counted from free H2O's O bonded to 2 H; its own record has a doubt; its sort is unchecked against measurements. Here the slab is probably too thin or too distorted, so Ta's lines may be off by 0.8 eV, which can be most of a shift, and others are less sure.", "r²SCAN": -2.0, "RPBE": -2.28, "PBEsol": -1.97}], "agreement": {"margin": 0.1, "all methods": {"on_each_member's_sign": {"agree": 2, "disagree": 0}, "on_each_pair's_order": {"agree": 1, "disagree": 0}}, "RPBE against r²SCAN": {"on_each_member's_sign": {"agree": 2, "disagree": 0}, "on_each_pair's_order": {"agree": 1, "disagree": 0}, "mean_difference": -0.27, "mean_absolute_difference_as_percent_of_the_mean_size": 11.0, "mean_absolute_difference_in_changes_between_members_as_percent_of_their_mean_size": 2.2}, "PBEsol against r²SCAN": {"on_each_member's_sign": {"agree": 2, "disagree": 0}, "on_each_pair's_order": {"agree": 1, "disagree": 0}, "mean_difference": 0.025, "mean_absolute_difference_as_percent_of_the_mean_size": 1.0, "mean_absolute_difference_in_changes_between_members_as_percent_of_their_mean_size": 1.1}}}, {"quantity": "shift from the substrate's own line, of a surface atom that the species has changed, in eV", "methods_and_checks": ["Plane-wave PAW DFT in VASP 6.6.1, as the difference of total energies with and without a core hole, corrected on a surface for the hole's periodic images. Each functional takes the same structure, which r²SCAN+rVV10 in our DFT code relaxed, mostly from a learned potential's proposal. Each element's binding energies are tied to one measured line, so the functionals' agreement on their size shows little, and it's their changes between members that test them. The runs have a frozen core, and on our test molecules r²SCAN's 2p shifts of Al, Si, P and S were on average 6 to 7% larger than all-electron PySCF's, by up to 0.6 eV, and some metals' were off by as large a share or more. A small shift whose initial- and final-state parts nearly cancel can be off by a larger one. A member with unlike atoms of an element gives the sort that its note names. Unless the quantity names an element, that atom can be of another element from one member to the next, as the one that binds comes first. Outside metals each face has its own zero, its vacuum level, so a change of binding energy between faces includes that of their potentials, and spectra wouldn't show it as it stands. Members can differ in their site and coverage, and their own records have the known errors."], "members": [{"member": "bare TiN(100)", "note": "2p3/2 of surface Ti bonded to 5 N, and to O of the species; its sort is unchecked against measurements", "r²SCAN": 0.14, "RPBE": 0.11, "PBEsol": 0.11}, {"member": "bare cubic TaN(100), distorted", "note": "4f7/2 of surface Ta bonded to 5 N, and to O of the species; its own record has a doubt; its sort is unchecked against measurements. Here the slab is probably too thin or too distorted, so Ta's lines may be off by 0.8 eV, which can be most of a shift, and others are less sure.", "r²SCAN": -0.11, "RPBE": -0.14, "PBEsol": -0.14}], "agreement": {"margin": 0.1, "all methods": {"on_each_member's_sign": {"agree": 2, "disagree": 0}, "on_each_pair's_order": {"agree": 1, "disagree": 0}}, "RPBE against r²SCAN": {"on_each_member's_sign": {"agree": 2, "disagree": 0}, "on_each_pair's_order": {"agree": 1, "disagree": 0}, "mean_difference": -0.03, "mean_absolute_difference_as_percent_of_the_mean_size": 24.0, "mean_absolute_difference_in_changes_between_members_as_percent_of_their_mean_size": 0.0}, "PBEsol against r²SCAN": {"on_each_member's_sign": {"agree": 2, "disagree": 0}, "on_each_pair's_order": {"agree": 1, "disagree": 0}, "mean_difference": -0.03, "mean_absolute_difference_as_percent_of_the_mean_size": 24.0, "mean_absolute_difference_in_changes_between_members_as_percent_of_their_mean_size": 0.0}}}]}